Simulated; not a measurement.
{"formula": "Li7SbO6", "space_group": "R3", "property": "spin–orbit splittings at the band edges", "method": {"name": "r²SCAN with spin–orbit coupling", "program": "dft", "known_error": "In our tests on 11 semiconductors with no atom heavier than tellurium, r²SCAN's split-off energies were typically 5% under the measured ones (in Carrier and Wei, arXiv:cond-mat/0403409), while its gaps are usually too narrow, and its spin splittings have had only one test against measurement (Sakano et al., arXiv:1205.3005)."}, "notes": ["The bands, and so the gap, were made self-consistent with spin–orbit coupling, with no atom moved.", "Coordinates of k are in the reciprocal axes of the conventional cell.", "The remaining notes are on the crystal's structure and ground state.", "A real form can lie above another if it is made at high pressure or temperature. DFT can also misrank two forms, as r²SCAN puts rutile above anatase, and hcp Co above bcc.", "The gap in r²SCAN is typically 20 to 30% too narrow, by our tests."], "values": {"r²SCAN_gap_without_the_coupling_eV": 4.57, "r²SCAN_gap_with_the_coupling_eV": 4.57, "valence_top_at": "near k = (0.28, −0.14, 0.6)", "conduction_bottom_at": "Γ", "valence_spin_splitting_meV": 2, "conduction_spin_splitting_meV": 0, "conduction_spin_splitting_coefficient_α_eV_Å": "under 0.05"}, "structure": {"cell": {"a": 5.535, "c": 14.513}, "sites": [["Li", "3a", 0, 0, 0], ["Li", "9b", 0.0058, 0.3906, 0.4609], ["Li", "9b", 0.0161, 0.7322, 0.565], ["Sb", "3a", 0, 0, 0.3475], ["O", "9b", 0.0484, 0.6738, 0.0962], ["O", "9b", 0.0573, 0.3538, 0.9325]], "relaxed_in": "r²SCAN", "starting_structure": "a calculated one from the Materials Project"}, "ground_state": {"method": "r²SCAN", "program": "dft", "energy_above_hull_meV_per_atom": 23, "magnetic_order": "none"}, "notes_on_the_results": {"notes": ["Without the coupling, neither edge is a threefold level that lies clear of the other bands, so no split-off energy is given.", "Spins at the valence edge: the band's two branches lie 1.6 meV apart. The edge is a valley away from the k-points at which time reversal makes them meet, so it has no linear coefficient.", "Spins at the conduction edge: the band's two branches lie within 1 meV of each other. Near Γ they have no splitting that is linear in k, or one with a coefficient under 0.05 eV Å. The fit gives about 0.008, which is too small to be resolved here.", "The remaining notes are on the crystal's structure and ground state.", "Another structure of this formula, one from the Materials Project in space group P1, lies 17 meV per atom below the crystal."]}, "run_times": {"this_property": ["r²SCAN+SOC single point with band energies (14 atoms, 4×4×4 k-mesh, with a search for the band edges over many further k-points): 14 s on 16 vCPUs (AMD EPYC)."]}}